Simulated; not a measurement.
{"formula": "SrTiO3", "space_group": "I4/mcm", "property": "Seebeck coefficient against doping and temperature", "of": {"carriers": "holes"}, "method": {"name": "Boltzmann equation at a constant relaxation time, on r²SCAN's bands with spin–orbit coupling", "program": "The DFT code and BoltzTraP2 26.3.1"}, "notes": ["BoltzTraP2 interpolated the bands from 220 k-points that symmetry leaves distinct, and misses further points near the edges by about 1 meV.", "Each mass is that of one parabolic band with as many holes and the same conductivity or Seebeck coefficient.", "The values without an axis are for grains of all orientations side by side.", "While one sign of carrier conducts, the coefficient depends on how the relaxation time changes with energy, and not on its length. The second set of values has scattering in proportion to the density of states, which in doped crystals missed measurements by more, nearly always falling short, and sometimes had the wrong sign.", "Doping only moves the Fermi level in the static crystal's bands, which is crude at 10²¹ per cm³. Phonon drag and polarons are left out, and whether the crystal can be so doped or so heated isn't calculated.", "The remaining notes are on the crystal's structure and ground state.", "The gap in r²SCAN is typically 20 to 30% too narrow, by our tests."], "caution": "Some of these results are doubtful; see the notes after them.", "structure": {"cell": {"a": 5.518, "c": 7.827}, "sites": [["Sr", "4b", 0, 0.5, 0.25], ["Ti", "4c", 0, 0, 0], ["O", "4a", 0, 0, 0.25], ["O", "8h", 0.2333, 0.7333, 0]], "relaxed_in": "r²SCAN", "starting_structure": "a calculated one from the Materials Project"}, "values": {"net_doping_per_cm3": [1e+18, 1e+19, 1e+20, 1e+21], "seebeck_coefficient_microvolt_per_K": {"300 K": [717, 519, 324, 152], "600 K": [808, 610, 412, 220], "900 K": [849, 650, 452, 255]}, "seebeck_coefficient_with_scattering_by_density_of_states_microvolt_per_K": {"300 K": [639, 442, 251, 109], "600 K": [765, 567, 371, 193], "900 K": [822, 624, 426, 235]}, "seebeck_coefficient_by_axis_microvolt_per_K": {"a": {"300 K": [736, 538, 343, 166], "600 K": [822, 623, 425, 230], "900 K": [857, 659, 461, 262]}, "c": {"300 K": [698, 500, 305, 134], "600 K": [790, 592, 395, 205], "900 K": [835, 637, 439, 244]}}, "conductivity_over_relaxation_time_1e18_per_ohm_m_s": {"300 K": [0.015, 0.15, 1.5, 15], "600 K": [0.014, 0.14, 1.4, 14], "900 K": [0.014, 0.14, 1.4, 14]}, "conductivity_over_relaxation_time_by_axis_1e18_per_ohm_m_s": {"a": {"300 K": [0.012, 0.12, 1.2, 12], "600 K": [0.012, 0.12, 1.3, 13], "900 K": [0.013, 0.13, 1.3, 13]}, "c": {"300 K": [0.023, 0.23, 2.2, 19], "600 K": [0.018, 0.18, 1.8, 17], "900 K": [0.016, 0.16, 1.6, 16]}}, "fermi_level_below_the_valence_band_top_eV": {"300 K": [-0.14, -0.08, -0.02, 0.06], "600 K": [-0.35, -0.23, -0.11, 0.02], "900 K": [-0.58, -0.4, -0.22, -0.03]}, "conductivity_mass_in_electron_masses": {"300 K": [1.8, 1.8, 1.9, 1.9], "600 K": [2.0, 2.0, 2.0, 2.0], "900 K": [2.0, 2.0, 2.0, 2.0]}, "seebeck_mass_in_electron_masses": {"300 K": [5.7, 5.7, 5.7, 6.2], "600 K": [5.7, 5.7, 5.7, 5.7], "900 K": [5.2, 5.2, 5.2, 5.1]}, "highest_power_factor_over_relaxation_time_1e10_W_per_m_K2_s": {"300 K": 34, "600 K": 69, "900 K": 90}, "doping_at_that_power_factor_per_cm3": {"300 K": 1e+21, "600 K": 1e+21, "900 K": 1e+21}, "seebeck_coefficient_at_that_power_factor_microvolt_per_K": {"300 K": 152, "600 K": 220, "900 K": 255}, "gap_of_these_bands_eV": 2.29}, "ground_state": {"method": "r²SCAN", "program": "dft", "energy_above_hull_meV_per_atom": 0, "magnetic_order": "none"}, "notes_on_the_results": {"notes": ["The bands have a gap of 2.29 eV, against a gap of 2.31 eV without spin–orbit coupling.", "Within 0.3 eV of their top, the valence bands have maxima at Γ (one valley, shared by 2 bands) and at Γ (one valley, 0.07 eV lower).", "The highest power factor is sought among the dopings of 10¹⁷ to 10²¹ per cm³ that give the coefficient the carriers' own sign, and leave the Fermi level within 0.5 eV of the gap. At 300, 600 and 900 K it is still rising at one of those limits."], "on_the_method": {"known_error": "In our only tests with gaps over 1 eV in r²SCAN, on three oxides and TiCoSb, whose gaps reach 2.2 eV, it fell short of all 14 measured coefficients, typically by a third."}}, "run_times": {"this_property": ["r²SCAN+SOC single point with band energies, 3 runs (10 atoms, 75 k-points): from 9 s (bands at 40 k-points) to 14 s (bands at 115 k-points) on 16 vCPUs (AMD EPYC), summing to 34 s.", "BoltzTraP2, band interpolation and Boltzmann transport (10 atoms, 12 bands, 220 irreducible k-points): 9 s on 4 vCPUs (Intel Xeon).", "BoltzTraP2, band interpolation and search for valleys (10 atoms, 12 bands, 220 irreducible k-points): 4 s on 4 vCPUs (Intel Xeon).", "Together these used 9.9 vCPU-minutes."]}}